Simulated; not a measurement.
{"formula": "C5H5ON3", "space_group": "P-1", "property": "relaxed structure and formation energy", "method": {"name": "r²SCAN+rVV10", "program": "dft", "known_error": "On molecular and organic crystals with hydrogen in our tests, none with a Hubbard U, it put 14 formation energies 0.1 eV per atom below their measured enthalpies, and made volumes 5% too small, on average. Its competing phases and elements may have used any of our builds. Put on one zero, their energies agreed within 0.13 meV per atom in nine of ten, but about one magnetic run in fifty ended in another state."}, "notes": ["The hull is built from a list of measured and predicted phases of these elements, in the same method. Most of those were relaxed by a learned potential and then loosely by DFT, which in a few left the potential's cell as it was.", "The formation energy leaves out zero-point energy, which matters with so much hydrogen, and in our tests those of compounds rich in N–H bonds lay 0.06 to 0.19 eV per atom below their measured enthalpies.", "The cohesive energy is relative to free atoms, and not to free molecules.", "An organic compound can lie far above the hull and still keep, since its bonds change only over high barriers.", "A label such as C1 counts that element's sites, in the structure's order.", "The formation energy is relative to graphite, H₂ molecules, O₂ molecules and N₂ molecules.", "Another structure of this formula may hold other molecules, as an isomer does, and then isn't a form of the same compound.", "In a crystal of molecules, the gap in r²SCAN+rVV10 was typically 35 to 45% narrower than by G₀W₀ in our tests."], "structure": {"cell": {"a": 5.027, "b": 5.658, "c": 9.717, "alpha": 97.32, "beta": 99.52, "gamma": 106.59}, "sites": [["C", "2i", 0.0115, 0.389, 0.2233], ["C", "2i", 0.0761, 0.4188, 0.7147], ["C", "2i", 0.2138, 0.4411, 0.1256], ["C", "2i", 0.2624, 0.8849, 0.6659], ["C", "2i", 0.3517, 0.6928, 0.6045], ["H", "2i", 0.0003, 0.231, 0.7371], ["H", "2i", 0.2044, 0.0768, 0.0966], ["H", "2i", 0.3391, 0.0745, 0.6461], ["H", "2i", 0.4255, 0.2701, 0.0039], ["H", "2i", 0.5022, 0.7268, 0.5352], ["O", "2i", 0.3048, 0.657, 0.1016], ["N", "2i", 0.08, 0.8441, 0.7515], ["N", "2i", 0.2577, 0.4593, 0.6278], ["N", "2i", 0.2847, 0.2461, 0.0702]], "relaxed_in": "r²SCAN+rVV10", "before_relaxation": {"source": "a measured one from the Crystallography Open Database", "space_group": "P-1", "cell": {"a": 5.128, "b": 5.708, "c": 9.857, "alpha": 97.45, "beta": 98.04, "gamma": 106.55}, "sites": [["C", "2i", 0.0116, 0.3891, 0.2232], ["C", "2i", 0.0776, 0.4203, 0.7169], ["C", "2i", 0.2134, 0.44, 0.1257], ["C", "2i", 0.2583, 0.8802, 0.6649], ["C", "2i", 0.3476, 0.6891, 0.6046], ["H", "2i", 0.0084, 0.2574, 0.7386], ["H", "2i", 0.2171, 0.1014, 0.0947], ["H", "2i", 0.329, 0.0437, 0.6441], ["H", "2i", 0.399, 0.2632, 0.0136], ["H", "2i", 0.4778, 0.7248, 0.5432], ["O", "2i", 0.3022, 0.6529, 0.101], ["N", "2i", 0.0772, 0.8417, 0.7507], ["N", "2i", 0.2577, 0.4583, 0.6296], ["N", "2i", 0.2848, 0.2457, 0.0717]]}}, "values": {"formation_energy_eV_per_atom": -0.166, "energy_above_hull_meV_per_atom": 203, "cohesive_energy_eV_per_atom": 4.99, "band_gap_eV": 2.49, "gap_is_direct": false, "least_direct_gap_eV": 2.63, "density_g_per_cm3": 1.59, "volume_Å3_per_atom": 9.17, "magnetic_order": "none", "dimensions_of_bonding": 0, "is_polar": false, "nearest_neighbours_Å": {"H–N": 1.01, "C–H": 1.08, "C–O": 1.24, "C–N": 1.33}, "neighbours": {"C1": "1 N at 1.34 Å and 2 C at 1.39 and 1.50 Å", "C2, C4 and C5": "1 H at 1.08 to 1.09 Å, 1 N at 1.33 to 1.34 Å and 1 C at 1.39 Å (N–C–C 121 to 122°)", "C3": "1 O at 1.24 Å, 1 N at 1.33 Å (O–C–N 124°) and 1 C at 1.50 Å", "H1, H3 and H5": "1 C at 1.08 to 1.09 Å", "H2": "1 N at 1.01 Å, facing 1 O at 2.57 Å (N–H···O 141°)", "H4": "1 N at 1.03 Å, facing 1 O at 1.82 Å (N–H···O 174°)", "O": "1 C at 1.24 Å", "N1 and N2": "2 C at 1.33 to 1.34 Å (117° apart)", "N3": "2 H at 1.01 and 1.03 Å (121° apart) and 1 C at 1.33 Å"}, "lowest_mixture_of_other_formulas": [{"formula": "NH4CH2O2N", "space_group": "Ibam", "share_of_atoms": 0.393, "formation_energy_eV_per_atom": -0.731, "structure_is_from": "the Materials Project"}, {"formula": "C3H6N6", "space_group": "P2_1/c", "share_of_atoms": 0.357, "formation_energy_eV_per_atom": -0.23}, {"formula": "C", "share_of_atoms": 0.25}], "energy_above_that_mixture_meV_per_atom": 203}, "measured": ["Measured at 122 K: a = 5.128 Å, b = 5.708 Å, c = 9.857 Å, α = 97.45°, β = 98.04° and γ = 106.55° (Hoser et al., Acta Crystallographica B, 2022; COD 2109006). The relaxed volume is 4.7% smaller. In the measured cell, the relaxed fractional coordinates put every atom but H within 0.03 Å of its measured place, and every H within 0.18 Å. A measured place of H is often rough, above all where it was found with X-rays, which hardly see H and put it too near the atom that it is bonded to.", "Measured: volume 9.55 Å³/atom (10 K, diffraction).", "Measured: volume 9.62 Å³/atom (122 K, diffraction)."], "notes_on_the_results": {"notes": ["DFT reaches this structure both by itself and after a learned potential has taken the relaxation's first steps. No distortion of lower symmetry was looked for, except any that an order of spins or orbitals brings, so the crystal may be unstable against one.", "The strongest bonds, judged by their lengths, form separate C₅H₅ON₃ groups, and the shortest contact between those is H–O at 1.82 Å. Between atoms other than H it is O–N at 2.84 Å.", "Another structure of this formula, in space group Pc, lies 1 meV per atom above the crystal, which counts as a tie, and has nearly the same volume.", "The relaxed crystal is itself among the listed phases, and the Materials Project or the COD lists a sample in its space group.", "No moments survive from a start with parallel spins.", "The band gap is indirect, from the zone-boundary point k = (0, 0, 0.5) to a point near k = (0, 0.42, 0.25). The least direct gap lies at Γ. Here k is in the reciprocal axes of the conventional cell."]}, "run_times": {"relaxation_and_ground_state": ["The learned potential PET-MAD, first guess at the structure, which DFT may not use (28 atoms): 23 s on 4 vCPUs (AMD EPYC).", "r²SCAN+rVV10 single point, 2 runs (28 atoms, 40 k-points, spin-polarised): 8 s each on 16 vCPUs (AMD EPYC).", "r²SCAN+rVV10 relaxation, 5 runs (28 atoms): from 8 s (40 k-points, 2 steps) to 23 s (40 k-points, 16 steps) on 16 vCPUs (AMD EPYC), summing to 72 s.", "r²SCAN+rVV10 single point with band energies, 2 runs (28 atoms, 40 k-points): 7 s (bands at 52 k-points) and 10 s (bands at 138 k-points) on 16 vCPUs (AMD EPYC).", "Together these used 30 vCPU-minutes."]}}